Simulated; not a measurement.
{"material": "amorphous Sc₀.₉B₀.₁O₁.₅ on GaN", "family": "amorphous insulators on GaN and silicon carbide", "design": {"channel": "GaN", "host": "Sc", "guest": "B", "share": 0.1, "nitrogen": 0}, "what": "one periodic stack of amorphous Sc₀.₉B₀.₁O₁.₅ and GaN(0001), with two interfaces", "formula": "Ga120Sc41B5H18N120O78", "method": "Quenched from the melt with the learned potential PET-MAD, and partly relaxed in r²SCAN with the channel's inner planes held. The barriers use this stack's line-up, HSE06 edges for the channel, and dielectric-dependent PBE0 edges for the vibrating glass. The channel is two mirrored halves, whose backs are capped with hydrogen and face each other across a gap.", "check_against_measurements": {"summary": "Barriers for holes were compared with 18 photoemission values from three groups, mostly of simple oxides on GaN. A change of insulator within one group's values was 0.63 eV off, against 1.03 eV for predicting no change, but among the metal oxides alone it was hardly better than predicting no change. Barriers for electrons failed the same check (1.6 eV off, no better than no change), and oxynitrides, the interface's own dipole and the other properties are unchecked.", "properties": {"barrier for holes": {"bar": "missed, with an error in a change of 0.63 eV, where 0.5 was allowed and predicting no change gives 1.03", "least_change_taken_as_resolved": "0.65 eV"}}, "failed": {"barrier for electrons": "an error in a change of 1.63 eV, against a bar of 0.50 and 1.60 for predicting no change"}}, "known_limit": "Against 12 measured cases on GaN and SiC, ten of this method's conduction edges were within about 0.8 eV, as often high as low. MgO's was about 3 eV too low, and that of an oxide of Al and Ti 1.5 eV too high. So a change in the barrier for electrons between insulators was no better than predicting none.", "caveats": ["By our own rule, a cell is partly crystallised if its cations' strongest Bragg peak is over half a perfect crystal's. Glassy ones have 0.15 to 0.4 of it, and some lie between.", "The hybrid's gaps of these glasses can miss those of real films by about 2 eV either way. Silica's is 9.9 eV against a measured 8.9 (Afanas'ev and Stesmans, 2000), and MgO's barriers on GaN are 2.3 eV for holes and 0.1 for electrons, against a measured 1.2 and 2.8 (Supardan and colleagues, 2019)."], "quench_ps": 13.8, "partly_crystallised": false, "strongest_bragg_peak_of_the_cations": 0.358, "barriers_ev": {"electrons": 1.704, "holes": 1.192}, "r2scan_gap_at_one_k_point_ev": 2.023, "largest_force_left_ev_angstrom": 0.077, "structure_from_learned_potential": {"lattice_angstrom": [[9.567, 5.524, 0.0], [-9.567, 5.524, 0.0], [0.0, 0.0, 46.739]], "sites_fractional": [["Ga", 0.0024, 0.5029, 0.5999], ["Ga", 0.1692, 0.8345, 0.5993], ["Ga", 0.0005, 0.0009, 0.6031], ["Ga", 0.1686, 0.3324, 0.5994], ["Ga", 0.3372, 0.6697, 0.5979], ["Ga", 0.3369, 0.1692, 0.6011], ["Ga", 0.5079, 0.5033, 0.5978], ["Ga", 0.6737, 0.8408, 0.6007], ["Ga", 0.5054, 0.0038, 0.5993], ["Ga", 0.6664, 0.3317, 0.6015], ["Ga", 0.8299, 0.6663, 0.5989], ["Ga", 0.8372, 0.17, 0.5999], ["N", 0.1689, 0.668, 0.5859], ["N", 0.3362, 0.0024, 0.5868], ["N", 0.1678, 0.1643, 0.5873], ["N", 0.3374, 0.4995, 0.5864], ["N", 0.5059, 0.8374, 0.586], ["N", 0.5019, 0.3335, 0.5864], ["N", 0.6691, 0.6732, 0.5859], ["N", 0.8393, 0.0045, 0.5867], ["N", 0.6705, 0.1698, 0.5861], ["N", 0.8325, 0.4997, 0.587], ["N", 0.9992, 0.8339, 0.5876], ["N", 0.0044, 0.3375, 0.5864], ["Ga", 0.1666, 0.6667, 0.5443], ["Ga", 0.3339, 0.0006, 0.5448], ["Ga", 0.1665, 0.1655, 0.5452], ["Ga", 0.3335, 0.4994, 0.5444], ["Ga", 0.5015, 0.8344, 0.5444], ["Ga", 0.5002, 0.3325, 0.5446], ["Ga", 0.6671, 0.6682, 0.5441], ["Ga", 0.8346, 0.0007, 0.545], ["Ga", 0.6674, 0.1674, 0.5446], ["Ga", 0.8328, 0.4993, 0.5449], ["Ga", 0.9999, 0.8342, 0.5452], ["Ga", 0.0004, 0.3338, 0.5446], ["N", 0.0, 0.5, 0.531], ["N", 0.1667, 0.8333, 0.531], ["N", 0.0, 0.0, 0.531], ["N", 0.1667, 0.3333, 0.531], ["N", 0.3333, 0.6667, 0.531], ["N", 0.3333, 0.1667, 0.531], ["N", 0.5, 0.5, 0.531], ["N", 0.6667, 0.8333, 0.531], ["N", 0.5, 0.0, 0.531], ["N", 0.6667, 0.3333, 0.531], ["N", 0.8333, 0.6667, 0.531], ["N", 0.8333, 0.1667, 0.531], ["Ga", 0.0, 0.5, 0.4892], ["Ga", 0.1667, 0.8333, 0.4892], ["Ga", 0.0, 0.0, 0.4892], ["Ga", 0.1667, 0.3333, 0.4892], ["Ga", 0.3333, 0.6667, 0.4892], ["Ga", 0.3333, 0.1667, 0.4892], ["Ga", 0.5, 0.5, 0.4892], ["Ga", 0.6667, 0.8333, 0.4892], ["Ga", 0.5, 0.0, 0.4892], ["Ga", 0.6667, 0.3333, 0.4892], ["Ga", 0.8333, 0.6667, 0.4892], ["Ga", 0.8333, 0.1667, 0.4892], ["N", 0.1667, 0.6667, 0.4755], ["N", 0.3333, 1.0, 0.4755], ["N", 0.1667, 0.1667, 0.4755], ["N", 0.3333, 0.5, 0.4755], ["N", 0.5, 0.8333, 0.4755], ["N", 0.5, 0.3333, 0.4755], ["N", 0.6667, 0.6667, 0.4755], ["N", 0.8333, 1.0, 0.4755], ["N", 0.6667, 0.1667, 0.4755], ["N", 0.8333, 0.5, 0.4755], ["N", 0.0, 0.8333, 0.4755], ["N", 1.0, 0.3333, 0.4755], ["Ga", 0.1667, 0.6667, 0.4336], ["Ga", 0.3333, 1.0, 0.4336], ["Ga", 0.1667, 0.1667, 0.4336], ["Ga", 0.3333, 0.5, 0.4336], ["Ga", 0.5, 0.8333, 0.4336], ["Ga", 0.5, 0.3333, 0.4336], ["Ga", 0.6667, 0.6667, 0.4336], ["Ga", 0.8333, 1.0, 0.4336], ["Ga", 0.6667, 0.1667, 0.4336], ["Ga", 0.8333, 0.5, 0.4336], ["Ga", 0.0, 0.8333, 0.4336], ["Ga", 1.0, 0.3333, 0.4336], ["N", 0.0, 0.5, 0.4199], ["N", 0.1667, 0.8333, 0.4199], ["N", 0.0, 0.0, 0.4199], ["N", 0.1667, 0.3333, 0.4199], ["N", 0.3333, 0.6667, 0.4199], ["N", 0.3333, 0.1667, 0.4199], ["N", 0.5, 0.5, 0.4199], ["N", 0.6667, 0.8333, 0.4199], ["N", 0.5, 0.0, 0.4199], ["N", 0.6667, 0.3333, 0.4199], ["N", 0.8333, 0.6667, 0.4199], ["N", 0.8333, 0.1667, 0.4199], ["Ga", 0.0, 0.5, 0.378], ["Ga", 0.1667, 0.8333, 0.378], ["Ga", 0.0, 0.0, 0.378], ["Ga", 0.1667, 0.3333, 0.378], ["Ga", 0.3333, 0.6667, 0.378], ["Ga", 0.3333, 0.1667, 0.378], ["Ga", 0.5, 0.5, 0.378], ["Ga", 0.6667, 0.8333, 0.378], ["Ga", 0.5, 0.0, 0.378], ["Ga", 0.6667, 0.3333, 0.378], ["Ga", 0.8333, 0.6667, 0.378], ["Ga", 0.8333, 0.1667, 0.378], ["N", 0.1667, 0.6667, 0.3643], ["N", 0.3333, 1.0, 0.3643], ["N", 0.1667, 0.1667, 0.3643], ["N", 0.3333, 0.5, 0.3643], ["N", 0.5, 0.8333, 0.3643], ["N", 0.5, 0.3333, 0.3643], ["N", 0.6667, 0.6667, 0.3643], ["N", 0.8333, 1.0, 0.3643], ["N", 0.6667, 0.1667, 0.3643], ["N", 0.8333, 0.5, 0.3643], ["N", 0.0, 0.8333, 0.3643], ["N", 1.0, 0.3333, 0.3643], ["H", 0.3333, 1.0, 0.3425], ["H", 0.1667, 0.1667, 0.3425], ["H", 0.3333, 0.5, 0.3425], ["H", 0.5, 0.8333, 0.3425], ["H", 0.6667, 0.6667, 0.3425], ["H", 0.6667, 0.1667, 0.3425], ["H", 0.8333, 0.5, 0.3425], ["H", 0.0, 0.8333, 0.3425], ["H", 1.0, 0.3333, 0.3425], ["Ga", 0.9965, 0.498, 0.0008], ["Ga", 0.1646, 0.8302, 0.9989], ["Ga", 0.999, 0.997, 0.9998], ["Ga", 0.1656, 0.3293, 0.001], ["Ga", 0.3324, 0.6658, 0.0012], ["Ga", 0.3306, 0.1636, 0.9987], ["Ga", 0.4979, 0.497, 0.9997], ["Ga", 0.6654, 0.8311, 1.0], ["Ga", 0.4981, 0.9975, 0.9991], ["Ga", 0.6639, 0.3302, 0.9994], ["Ga", 0.8309, 0.6635, 0.9994], ["Ga", 0.8307, 0.1639, 0.0001], ["N", 0.1646, 0.6651, 0.0139], ["N", 0.3311, 0.9976, 0.0129], ["N", 0.1653, 0.1627, 0.0139], ["N", 0.3321, 0.4978, 0.014], ["N", 0.4997, 0.8327, 0.0139], ["N", 0.4968, 0.3299, 0.0132], ["N", 0.6646, 0.6638, 0.0135], ["N", 0.8325, 0.9976, 0.0136], ["N", 0.6641, 0.1642, 0.0135], ["N", 0.8295, 0.4972, 0.0138], ["N", 0.9982, 0.8299, 0.0133], ["N", 0.9983, 0.331, 0.0138], ["Ga", 0.1664, 0.6669, 0.0555], ["Ga", 0.3331, 0.9998, 0.0549], ["Ga", 0.1669, 0.1659, 0.0555], ["Ga", 0.3336, 0.4998, 0.0556], ["Ga", 0.5004, 0.8338, 0.0555], ["Ga", 0.4995, 0.3327, 0.0551], ["Ga", 0.6665, 0.6662, 0.0553], ["Ga", 0.8334, 0.9997, 0.0554], ["Ga", 0.6663, 0.1664, 0.0553], ["Ga", 0.8326, 0.4997, 0.0554], ["Ga", 1.0, 0.8328, 0.0551], ["Ga", 0.9997, 0.333, 0.0555], ["N", 0.0, 0.5, 0.0693], ["N", 0.1667, 0.8333, 0.0693], ["N", 0.0, 0.0, 0.0693], ["N", 0.1667, 0.3333, 0.0693], ["N", 0.3333, 0.6667, 0.0693], ["N", 0.3333, 0.1667, 0.0693], ["N", 0.5, 0.5, 0.0693], ["N", 0.6667, 0.8333, 0.0693], ["N", 0.5, 0.0, 0.0693], ["N", 0.6667, 0.3333, 0.0693], ["N", 0.8333, 0.6667, 0.0693], ["N", 0.8333, 0.1667, 0.0693], ["Ga", 0.0, 0.5, 0.1111], ["Ga", 0.1667, 0.8333, 0.1111], ["Ga", 0.0, 0.0, 0.1111], ["Ga", 0.1667, 0.3333, 0.1111], ["Ga", 0.3333, 0.6667, 0.1111], ["Ga", 0.3333, 0.1667, 0.1111], ["Ga", 0.5, 0.5, 0.1111], ["Ga", 0.6667, 0.8333, 0.1111], ["Ga", 0.5, 0.0, 0.1111], ["Ga", 0.6667, 0.3333, 0.1111], ["Ga", 0.8333, 0.6667, 0.1111], ["Ga", 0.8333, 0.1667, 0.1111], ["N", 0.1667, 0.6667, 0.1248], ["N", 0.3333, 1.0, 0.1248], ["N", 0.1667, 0.1667, 0.1248], ["N", 0.3333, 0.5, 0.1248], ["N", 0.5, 0.8333, 0.1248], ["N", 0.5, 0.3333, 0.1248], ["N", 0.6667, 0.6667, 0.1248], ["N", 0.8333, 1.0, 0.1248], ["N", 0.6667, 0.1667, 0.1248], ["N", 0.8333, 0.5, 0.1248], ["N", 0.0, 0.8333, 0.1248], ["N", 1.0, 0.3333, 0.1248], ["Ga", 0.1667, 0.6667, 0.1667], ["Ga", 0.3333, 1.0, 0.1667], ["Ga", 0.1667, 0.1667, 0.1667], ["Ga", 0.3333, 0.5, 0.1667], ["Ga", 0.5, 0.8333, 0.1667], ["Ga", 0.5, 0.3333, 0.1667], ["Ga", 0.6667, 0.6667, 0.1667], ["Ga", 0.8333, 1.0, 0.1667], ["Ga", 0.6667, 0.1667, 0.1667], ["Ga", 0.8333, 0.5, 0.1667], ["Ga", 0.0, 0.8333, 0.1667], ["Ga", 1.0, 0.3333, 0.1667], ["N", 0.0, 0.5, 0.1804], ["N", 0.1667, 0.8333, 0.1804], ["N", 0.0, 0.0, 0.1804], ["N", 0.1667, 0.3333, 0.1804], ["N", 0.3333, 0.6667, 0.1804], ["N", 0.3333, 0.1667, 0.1804], ["N", 0.5, 0.5, 0.1804], ["N", 0.6667, 0.8333, 0.1804], ["N", 0.5, 0.0, 0.1804], ["N", 0.6667, 0.3333, 0.1804], ["N", 0.8333, 0.6667, 0.1804], ["N", 0.8333, 0.1667, 0.1804], ["Ga", 0.0, 0.5, 0.2223], ["Ga", 0.1667, 0.8333, 0.2223], ["Ga", 0.0, 0.0, 0.2223], ["Ga", 0.1667, 0.3333, 0.2223], ["Ga", 0.3333, 0.6667, 0.2223], ["Ga", 0.3333, 0.1667, 0.2223], ["Ga", 0.5, 0.5, 0.2223], ["Ga", 0.6667, 0.8333, 0.2223], ["Ga", 0.5, 0.0, 0.2223], ["Ga", 0.6667, 0.3333, 0.2223], ["Ga", 0.8333, 0.6667, 0.2223], ["Ga", 0.8333, 0.1667, 0.2223], ["N", 0.1667, 0.6667, 0.236], ["N", 0.3333, 1.0, 0.236], ["N", 0.1667, 0.1667, 0.236], ["N", 0.3333, 0.5, 0.236], ["N", 0.5, 0.8333, 0.236], ["N", 0.5, 0.3333, 0.236], ["N", 0.6667, 0.6667, 0.236], ["N", 0.8333, 1.0, 0.236], ["N", 0.6667, 0.1667, 0.236], ["N", 0.8333, 0.5, 0.236], ["N", 0.0, 0.8333, 0.236], ["N", 1.0, 0.3333, 0.236], ["H", 0.3333, 1.0, 0.2578], ["H", 0.1667, 0.1667, 0.2578], ["H", 0.3333, 0.5, 0.2578], ["H", 0.5, 0.8333, 0.2578], ["H", 0.6667, 0.6667, 0.2578], ["H", 0.6667, 0.1667, 0.2578], ["H", 0.8333, 0.5, 0.2578], ["H", 0.0, 0.8333, 0.2578], ["H", 1.0, 0.3333, 0.2578], ["O", 0.7268, 0.0532, 0.8173], ["O", 0.6624, 0.825, 0.9603], ["O", 0.1757, 0.3357, 0.6393], ["O", 0.3565, 0.615, 0.7323], ["Sc", 0.6017, 0.6569, 0.798], ["O", 0.6344, 0.3136, 0.8225], ["Sc", 0.0103, 0.353, 0.6614], ["Sc", 0.5041, 0.3709, 0.8303], ["O", 0.7934, 0.8428, 0.7091], ["O", 0.4941, 0.8219, 0.9152], ["O", 0.4937, 0.9926, 0.9595], ["O", 0.5121, 0.004, 0.6391], ["O", 0.8313, 0.9942, 0.916], ["O", 0.496, 0.6691, 0.6832], ["Sc", 0.2032, 0.831, 0.8305], ["O", 0.3681, 0.1564, 0.8107], ["Sc", 0.5043, 0.3151, 0.6708], ["Sc", 0.2365, 0.6815, 0.7058], ["O", 0.7759, 0.831, 0.7855], ["O", 0.2063, 0.0187, 0.6871], ["O", 0.3265, 0.9912, 0.9148], ["O", 0.5146, 0.1544, 0.6898], ["O", 0.086, 0.7263, 0.6956], ["Sc", 0.1087, 0.1915, 0.8676], ["Sc", 0.3292, 0.3286, 0.9332], ["O", 0.2481, 0.7082, 0.8526], ["O", 0.9998, 0.995, 0.96], ["Sc", 0.5431, 0.1293, 0.8068], ["B", 0.4383, 0.4445, 0.7662], ["Sc", 0.3289, 0.8276, 0.9334], ["O", 0.2165, 0.7468, 0.7929], ["O", 0.1905, 0.4977, 0.6851], ["O", 0.8573, 0.3172, 0.6898], ["Sc", 0.6879, 0.1822, 0.6645], ["O", 0.0016, 0.1724, 0.6876], ["O", 0.8268, 0.661, 0.9596], ["Sc", 0.8358, 0.9651, 0.6721], ["O", 0.9934, 0.8258, 0.9148], ["O", 0.3645, 0.6724, 0.6365], ["Sc", 0.2586, 0.4218, 0.7184], ["Sc", 0.4942, 0.1598, 0.9327], ["O", 0.8259, 0.1587, 0.9606], ["O", 0.4943, 0.4947, 0.9597], ["O", 0.3363, 0.3468, 0.6859], ["O", 0.1615, 0.8253, 0.959], ["O", 0.6683, 0.8763, 0.8517], ["O", 0.6592, 0.3277, 0.9598], ["O", 0.6625, 0.5137, 0.6796], ["Sc", 0.9901, 0.1598, 0.9363], ["O", 0.9996, 0.3296, 0.9183], ["O", 0.6581, 0.6628, 0.9124], ["O", 0.1313, 0.5984, 0.7448], ["O", 0.3387, 0.1682, 0.6414], ["Sc", 0.6251, 0.6923, 0.8706], ["O", 0.3305, 0.6635, 0.9616], ["B", 0.7721, 0.9966, 0.8382], ["O", 0.9959, 0.7465, 0.8149], ["Sc", 0.5813, 0.708, 0.7214], ["Sc", 0.4539, 0.8018, 0.8388], ["O", 0.4921, 0.7593, 0.7973], ["O", 0.5406, 0.5116, 0.6384], ["Sc", 0.1673, 0.1561, 0.6667], ["Sc", 0.3494, 0.7442, 0.765], ["O", 0.9899, 0.7769, 0.7503], ["O", 0.3237, 0.1616, 0.9587], ["O", 0.3192, 0.498, 0.9159], ["Sc", 0.9636, 0.9087, 0.8179], ["O", 0.8701, 0.0776, 0.7528], ["Sc", 0.8332, 0.8308, 0.935], ["O", 0.053, 0.0408, 0.7888], ["O", 0.6432, 0.3122, 0.6406], ["O", 0.5494, 0.5612, 0.7535], ["O", 0.0916, 0.0492, 0.7338], ["O", 0.1654, 0.3222, 0.9614], ["O", 0.1348, 0.3687, 0.8624], ["O", 0.4213, 0.9575, 0.8296], ["O", 0.1613, 0.0003, 0.8394], ["O", 0.4344, 0.6328, 0.8622], ["O", 0.1644, 0.8297, 0.6389], ["Sc", 0.6614, 0.9941, 0.9332], ["O", 0.6959, 0.0308, 0.6918], ["Sc", 0.1497, 0.9008, 0.7235], ["Sc", 0.6618, 0.4906, 0.9342], ["O", 0.3176, 0.3465, 0.7528], ["Sc", 0.5148, 0.0009, 0.7233], ["B", 0.6728, 0.5629, 0.6531], ["O", 0.0036, 0.5151, 0.6399], ["Sc", 0.1552, 0.4886, 0.9407], ["O", 0.1534, 0.1644, 0.9106], ["B", 0.0441, 0.4607, 0.7535], ["Sc", 0.9004, 0.8969, 0.7483], ["Sc", 0.8262, 0.326, 0.9335], ["Sc", 0.3548, 0.5095, 0.6584], ["O", 0.5633, 0.8597, 0.7417], ["O", 0.639, 0.5944, 0.8358], ["O", 0.1658, 0.6452, 0.9143], ["Sc", 0.5126, 0.8319, 0.6595], ["O", 0.8029, 0.6472, 0.6398], ["O", 0.6617, 0.1599, 0.9155], ["Sc", 0.6915, 0.9775, 0.7767], ["O", 0.4938, 0.3305, 0.9147], ["O", 0.9988, 0.0069, 0.6431], ["Sc", 0.4915, 0.6626, 0.9368], ["Sc", 0.1616, 0.9911, 0.9324], ["B", 0.276, 0.1287, 0.8325], ["Sc", 0.3331, 0.9859, 0.6626], ["O", 0.9109, 0.0359, 0.8439], ["O", 0.0658, 0.3524, 0.7411], ["Sc", 0.9976, 0.6756, 0.6586], ["O", 0.6928, 0.8642, 0.6404], ["O", 0.3008, 0.242, 0.8494], ["Sc", 0.9946, 0.6585, 0.9326], ["O", 0.5875, 0.0827, 0.765], ["O", 0.4513, 0.4431, 0.7952], ["O", 0.846, 0.1913, 0.639], ["O", 0.8274, 0.494, 0.9156], ["O", 0.3144, 0.8749, 0.7373], ["Sc", 0.0181, 0.6552, 0.7791], ["Sc", 0.2388, 0.5552, 0.8781], ["Sc", 0.1035, 0.1837, 0.7621], ["O", 0.3875, 0.8621, 0.6868], ["O", 0.9471, 0.4407, 0.7726], ["O", 0.9921, 0.4975, 0.9613], ["Sc", 0.879, 0.1897, 0.717]]}, "structure_after_r2scan": {"lattice_angstrom": [[9.567, 5.524, 0.0], [-9.567, 5.524, 0.0], [0.0, 0.0, 46.739]], "sites_fractional": [["Ga", 0.0026, 0.5025, 0.6002], ["Ga", 0.1694, 0.8343, 0.5994], ["Ga", 0.0005, 0.0003, 0.6031], ["Ga", 0.1685, 0.3319, 0.5997], ["Ga", 0.3375, 0.6693, 0.5983], ["Ga", 0.3369, 0.1689, 0.6014], ["Ga", 0.5078, 0.503, 0.5981], ["Ga", 0.6735, 0.8404, 0.6009], ["Ga", 0.5054, 0.0031, 0.5996], ["Ga", 0.6665, 0.3314, 0.6018], ["Ga", 0.8296, 0.6659, 0.5993], ["Ga", 0.8371, 0.1695, 0.6001], ["N", 0.1692, 0.6677, 0.586], ["N", 0.3365, 0.0025, 0.587], ["N", 0.1679, 0.164, 0.5875], ["N", 0.3374, 0.4993, 0.5866], ["N", 0.5059, 0.837, 0.5861], ["N", 0.5022, 0.3335, 0.5865], ["N", 0.6693, 0.6728, 0.5859], ["N", 0.8393, 0.0042, 0.5868], ["N", 0.6706, 0.1695, 0.5863], ["N", 0.8329, 0.4998, 0.5872], ["N", 0.9991, 0.8331, 0.5877], ["N", 0.0043, 0.3372, 0.5865], ["Ga", 0.1666, 0.6666, 0.5445], ["Ga", 0.3341, 0.0007, 0.545], ["Ga", 0.1665, 0.1656, 0.5454], ["Ga", 0.3336, 0.4994, 0.5446], ["Ga", 0.5015, 0.8344, 0.5446], ["Ga", 0.5002, 0.3325, 0.5448], ["Ga", 0.6672, 0.6682, 0.5443], ["Ga", 0.8346, 0.0007, 0.5452], ["Ga", 0.6674, 0.1674, 0.5449], ["Ga", 0.8328, 0.4993, 0.5451], ["Ga", 0.9997, 0.834, 0.5453], ["Ga", 0.0004, 0.3338, 0.5448], ["N", 0.0, 0.5, 0.531], ["N", 0.1667, 0.8333, 0.531], ["N", 0.0, 0.0, 0.531], ["N", 0.1667, 0.3333, 0.531], ["N", 0.3333, 0.6667, 0.531], ["N", 0.3333, 0.1667, 0.531], ["N", 0.5, 0.5, 0.531], ["N", 0.6667, 0.8333, 0.531], ["N", 0.5, 0.0, 0.531], ["N", 0.6667, 0.3333, 0.531], ["N", 0.8333, 0.6667, 0.531], ["N", 0.8333, 0.1667, 0.531], ["Ga", 0.0, 0.5, 0.4892], ["Ga", 0.1667, 0.8333, 0.4892], ["Ga", 0.0, 0.0, 0.4892], ["Ga", 0.1667, 0.3333, 0.4892], ["Ga", 0.3333, 0.6667, 0.4892], ["Ga", 0.3333, 0.1667, 0.4892], ["Ga", 0.5, 0.5, 0.4892], ["Ga", 0.6667, 0.8333, 0.4892], ["Ga", 0.5, 0.0, 0.4892], ["Ga", 0.6667, 0.3333, 0.4892], ["Ga", 0.8333, 0.6667, 0.4892], ["Ga", 0.8333, 0.1667, 0.4892], ["N", 0.1667, 0.6667, 0.4755], ["N", 0.3333, 1.0, 0.4755], ["N", 0.1667, 0.1667, 0.4755], ["N", 0.3333, 0.5, 0.4755], ["N", 0.5, 0.8333, 0.4755], ["N", 0.5, 0.3333, 0.4755], ["N", 0.6667, 0.6667, 0.4755], ["N", 0.8333, 1.0, 0.4755], ["N", 0.6667, 0.1667, 0.4755], ["N", 0.8333, 0.5, 0.4755], ["N", 0.0, 0.8333, 0.4755], ["N", 1.0, 0.3333, 0.4755], ["Ga", 0.1667, 0.6667, 0.4336], ["Ga", 0.3333, 1.0, 0.4336], ["Ga", 0.1667, 0.1667, 0.4336], ["Ga", 0.3333, 0.5, 0.4336], ["Ga", 0.5, 0.8333, 0.4336], ["Ga", 0.5, 0.3333, 0.4336], ["Ga", 0.6667, 0.6667, 0.4336], ["Ga", 0.8333, 1.0, 0.4336], ["Ga", 0.6667, 0.1667, 0.4336], ["Ga", 0.8333, 0.5, 0.4336], ["Ga", 0.0, 0.8333, 0.4336], ["Ga", 1.0, 0.3333, 0.4336], ["N", 0.0, 0.5, 0.4199], ["N", 0.1667, 0.8333, 0.4199], ["N", 0.0, 0.0, 0.4199], ["N", 0.1667, 0.3333, 0.4199], ["N", 0.3333, 0.6667, 0.4199], ["N", 0.3333, 0.1667, 0.4199], ["N", 0.5, 0.5, 0.4199], ["N", 0.6667, 0.8333, 0.4199], ["N", 0.5, 0.0, 0.4199], ["N", 0.6667, 0.3333, 0.4199], ["N", 0.8333, 0.6667, 0.4199], ["N", 0.8333, 0.1667, 0.4199], ["Ga", 0.0, 0.5, 0.378], ["Ga", 0.1667, 0.8333, 0.378], ["Ga", 0.0, 0.0, 0.378], ["Ga", 0.1667, 0.3333, 0.378], ["Ga", 0.3333, 0.6667, 0.378], ["Ga", 0.3333, 0.1667, 0.378], ["Ga", 0.5, 0.5, 0.378], ["Ga", 0.6667, 0.8333, 0.378], ["Ga", 0.5, 0.0, 0.378], ["Ga", 0.6667, 0.3333, 0.378], ["Ga", 0.8333, 0.6667, 0.378], ["Ga", 0.8333, 0.1667, 0.378], ["N", 0.1667, 0.6667, 0.3643], ["N", 0.3333, 1.0, 0.3643], ["N", 0.1667, 0.1667, 0.3643], ["N", 0.3333, 0.5, 0.3643], ["N", 0.5, 0.8333, 0.3643], ["N", 0.5, 0.3333, 0.3643], ["N", 0.6667, 0.6667, 0.3643], ["N", 0.8333, 1.0, 0.3643], ["N", 0.6667, 0.1667, 0.3643], ["N", 0.8333, 0.5, 0.3643], ["N", 0.0, 0.8333, 0.3643], ["N", 1.0, 0.3333, 0.3643], ["H", 0.3333, 1.0, 0.3425], ["H", 0.1667, 0.1667, 0.3425], ["H", 0.3333, 0.5, 0.3425], ["H", 0.5, 0.8333, 0.3425], ["H", 0.6667, 0.6667, 0.3425], ["H", 0.6667, 0.1667, 0.3425], ["H", 0.8333, 0.5, 0.3425], ["H", 0.0, 0.8333, 0.3425], ["H", 1.0, 0.3333, 0.3425], ["Ga", 0.9949, 0.4988, 0.0011], ["Ga", 0.1636, 0.831, 0.9991], ["Ga", 0.9977, 0.9977, 1.0], ["Ga", 0.1644, 0.3298, 0.0013], ["Ga", 0.3316, 0.6668, 0.0014], ["Ga", 0.3296, 0.1645, 0.9989], ["Ga", 0.4967, 0.4978, 0.9998], ["Ga", 0.6643, 0.8318, 1.0], ["Ga", 0.497, 0.9984, 0.9992], ["Ga", 0.6628, 0.331, 0.9995], ["Ga", 0.8299, 0.6646, 0.9994], ["Ga", 0.8296, 0.1648, 0.0001], ["N", 0.1636, 0.6658, 0.0139], ["N", 0.3302, 0.9983, 0.013], ["N", 0.1643, 0.1633, 0.0139], ["N", 0.3311, 0.4986, 0.014], ["N", 0.4991, 0.8337, 0.0139], ["N", 0.4961, 0.3309, 0.0133], ["N", 0.6637, 0.6647, 0.0135], ["N", 0.8314, 0.9985, 0.0136], ["N", 0.6632, 0.165, 0.0135], ["N", 0.8283, 0.4982, 0.0138], ["N", 0.9974, 0.8308, 0.0133], ["N", 0.9972, 0.3318, 0.0138], ["Ga", 0.1663, 0.667, 0.0555], ["Ga", 0.333, 0.9999, 0.0549], ["Ga", 0.1666, 0.1659, 0.0555], ["Ga", 0.3334, 0.4999, 0.0556], ["Ga", 0.5004, 0.834, 0.0555], ["Ga", 0.4994, 0.3329, 0.0551], ["Ga", 0.6664, 0.6664, 0.0552], ["Ga", 0.8332, 0.9998, 0.0553], ["Ga", 0.666, 0.1665, 0.0552], ["Ga", 0.8323, 0.4998, 0.0554], ["Ga", 0.9998, 0.8329, 0.0551], ["Ga", 0.9995, 0.3331, 0.0555], ["N", 0.0, 0.5, 0.0693], ["N", 0.1667, 0.8333, 0.0693], ["N", 0.0, 0.0, 0.0693], ["N", 0.1667, 0.3333, 0.0693], ["N", 0.3333, 0.6667, 0.0693], ["N", 0.3333, 0.1667, 0.0693], ["N", 0.5, 0.5, 0.0693], ["N", 0.6667, 0.8333, 0.0693], ["N", 0.5, 0.0, 0.0693], ["N", 0.6667, 0.3333, 0.0693], ["N", 0.8333, 0.6667, 0.0693], ["N", 0.8333, 0.1667, 0.0693], ["Ga", 0.0, 0.5, 0.1111], ["Ga", 0.1667, 0.8333, 0.1111], ["Ga", 0.0, 0.0, 0.1111], ["Ga", 0.1667, 0.3333, 0.1111], ["Ga", 0.3333, 0.6667, 0.1111], ["Ga", 0.3333, 0.1667, 0.1111], ["Ga", 0.5, 0.5, 0.1111], ["Ga", 0.6667, 0.8333, 0.1111], ["Ga", 0.5, 0.0, 0.1111], ["Ga", 0.6667, 0.3333, 0.1111], ["Ga", 0.8333, 0.6667, 0.1111], ["Ga", 0.8333, 0.1667, 0.1111], ["N", 0.1667, 0.6667, 0.1248], ["N", 0.3333, 1.0, 0.1248], ["N", 0.1667, 0.1667, 0.1248], ["N", 0.3333, 0.5, 0.1248], ["N", 0.5, 0.8333, 0.1248], ["N", 0.5, 0.3333, 0.1248], ["N", 0.6667, 0.6667, 0.1248], ["N", 0.8333, 1.0, 0.1248], ["N", 0.6667, 0.1667, 0.1248], ["N", 0.8333, 0.5, 0.1248], ["N", 0.0, 0.8333, 0.1248], ["N", 1.0, 0.3333, 0.1248], ["Ga", 0.1667, 0.6667, 0.1667], ["Ga", 0.3333, 1.0, 0.1667], ["Ga", 0.1667, 0.1667, 0.1667], ["Ga", 0.3333, 0.5, 0.1667], ["Ga", 0.5, 0.8333, 0.1667], ["Ga", 0.5, 0.3333, 0.1667], ["Ga", 0.6667, 0.6667, 0.1667], ["Ga", 0.8333, 1.0, 0.1667], ["Ga", 0.6667, 0.1667, 0.1667], ["Ga", 0.8333, 0.5, 0.1667], ["Ga", 0.0, 0.8333, 0.1667], ["Ga", 1.0, 0.3333, 0.1667], ["N", 0.0, 0.5, 0.1804], ["N", 0.1667, 0.8333, 0.1804], ["N", 0.0, 0.0, 0.1804], ["N", 0.1667, 0.3333, 0.1804], ["N", 0.3333, 0.6667, 0.1804], ["N", 0.3333, 0.1667, 0.1804], ["N", 0.5, 0.5, 0.1804], ["N", 0.6667, 0.8333, 0.1804], ["N", 0.5, 0.0, 0.1804], ["N", 0.6667, 0.3333, 0.1804], ["N", 0.8333, 0.6667, 0.1804], ["N", 0.8333, 0.1667, 0.1804], ["Ga", 0.0, 0.5, 0.2223], ["Ga", 0.1667, 0.8333, 0.2223], ["Ga", 0.0, 0.0, 0.2223], ["Ga", 0.1667, 0.3333, 0.2223], ["Ga", 0.3333, 0.6667, 0.2223], ["Ga", 0.3333, 0.1667, 0.2223], ["Ga", 0.5, 0.5, 0.2223], ["Ga", 0.6667, 0.8333, 0.2223], ["Ga", 0.5, 0.0, 0.2223], ["Ga", 0.6667, 0.3333, 0.2223], ["Ga", 0.8333, 0.6667, 0.2223], ["Ga", 0.8333, 0.1667, 0.2223], ["N", 0.1667, 0.6667, 0.236], ["N", 0.3333, 1.0, 0.236], ["N", 0.1667, 0.1667, 0.236], ["N", 0.3333, 0.5, 0.236], ["N", 0.5, 0.8333, 0.236], ["N", 0.5, 0.3333, 0.236], ["N", 0.6667, 0.6667, 0.236], ["N", 0.8333, 1.0, 0.236], ["N", 0.6667, 0.1667, 0.236], ["N", 0.8333, 0.5, 0.236], ["N", 0.0, 0.8333, 0.236], ["N", 1.0, 0.3333, 0.236], ["H", 0.3333, 1.0, 0.2578], ["H", 0.1667, 0.1667, 0.2578], ["H", 0.3333, 0.5, 0.2578], ["H", 0.5, 0.8333, 0.2578], ["H", 0.6667, 0.6667, 0.2578], ["H", 0.6667, 0.1667, 0.2578], ["H", 0.8333, 0.5, 0.2578], ["H", 0.0, 0.8333, 0.2578], ["H", 1.0, 0.3333, 0.2578], ["O", 0.7189, 0.0388, 0.8176], ["O", 0.6604, 0.8264, 0.9603], ["O", 0.1747, 0.3337, 0.6394], ["O", 0.3527, 0.6067, 0.7328], ["Sc", 0.5954, 0.6424, 0.7983], ["O", 0.6225, 0.292, 0.8258], ["Sc", 0.0092, 0.3493, 0.6619], ["Sc", 0.4937, 0.3527, 0.8311], ["O", 0.7893, 0.838, 0.7089], ["O", 0.4923, 0.823, 0.9152], ["O", 0.4921, 0.9939, 0.9596], ["O", 0.5121, 0.0021, 0.6392], ["O", 0.8305, 0.9971, 0.9158], ["O", 0.4913, 0.6667, 0.6837], ["Sc", 0.1893, 0.8075, 0.8291], ["O", 0.3604, 0.1413, 0.8098], ["Sc", 0.5036, 0.3135, 0.6711], ["Sc", 0.2363, 0.677, 0.7059], ["O", 0.7687, 0.8183, 0.785], ["O", 0.2071, 0.0161, 0.6873], ["O", 0.3243, 0.9926, 0.9151], ["O", 0.514, 0.1519, 0.6896], ["O", 0.0875, 0.7238, 0.695], ["Sc", 0.0985, 0.1745, 0.8679], ["Sc", 0.3261, 0.3289, 0.9333], ["O", 0.2372, 0.6902, 0.8523], ["O", 0.9965, 0.996, 0.9602], ["Sc", 0.5351, 0.1133, 0.8076], ["B", 0.4329, 0.4326, 0.7663], ["Sc", 0.3267, 0.8283, 0.9332], ["O", 0.2018, 0.7197, 0.7922], ["O", 0.1894, 0.4927, 0.6853], ["O", 0.8558, 0.311, 0.6902], ["Sc", 0.6869, 0.1796, 0.6647], ["O", 0.9995, 0.166, 0.6875], ["O", 0.825, 0.6629, 0.9597], ["Sc", 0.8344, 0.9605, 0.6721], ["O", 0.9919, 0.8278, 0.915], ["O", 0.3644, 0.6714, 0.6368], ["Sc", 0.2539, 0.4139, 0.7187], ["Sc", 0.4924, 0.1612, 0.9326], ["O", 0.8248, 0.161, 0.9606], ["O", 0.4916, 0.4956, 0.9599], ["O", 0.3351, 0.3432, 0.686], ["O", 0.1597, 0.8264, 0.9592], ["O", 0.6593, 0.8579, 0.851], ["O", 0.6577, 0.329, 0.9599], ["O", 0.6593, 0.5143, 0.68], ["Sc", 0.9884, 0.162, 0.9364], ["O", 0.0007, 0.3343, 0.9183], ["O", 0.6551, 0.6624, 0.9127], ["O", 0.1212, 0.5852, 0.7431], ["O", 0.3388, 0.1671, 0.6415], ["Sc", 0.6146, 0.6763, 0.8707], ["O", 0.3294, 0.6657, 0.9619], ["B", 0.7637, 0.9798, 0.8381], ["O", 0.9825, 0.7272, 0.8127], ["Sc", 0.5783, 0.699, 0.7217], ["Sc", 0.4428, 0.7846, 0.8392], ["O", 0.4845, 0.7431, 0.7974], ["O", 0.54, 0.5113, 0.6385], ["Sc", 0.1662, 0.1519, 0.6671], ["Sc", 0.3453, 0.733, 0.7656], ["O", 0.9882, 0.77, 0.7494], ["O", 0.3223, 0.1629, 0.959], ["O", 0.3152, 0.4975, 0.9165], ["Sc", 0.9542, 0.8911, 0.8172], ["O", 0.8659, 0.0687, 0.7528], ["Sc", 0.8308, 0.8322, 0.9347], ["O", 0.0412, 0.0257, 0.7879], ["O", 0.6435, 0.3115, 0.6408], ["O", 0.5436, 0.5495, 0.7533], ["O", 0.0884, 0.0421, 0.7335], ["O", 0.1626, 0.3229, 0.9617], ["O", 0.1284, 0.3518, 0.8624], ["O", 0.4068, 0.9357, 0.8279], ["O", 0.1524, 0.979, 0.8372], ["O", 0.4239, 0.6189, 0.8634], ["O", 0.1654, 0.829, 0.6388], ["Sc", 0.6593, 0.9955, 0.9332], ["O", 0.6939, 0.0252, 0.6914], ["Sc", 0.1488, 0.8957, 0.7237], ["Sc", 0.6598, 0.4919, 0.9344], ["O", 0.3098, 0.3372, 0.7533], ["Sc", 0.5122, 0.9929, 0.7242], ["B", 0.6713, 0.5627, 0.6534], ["O", 0.0042, 0.5127, 0.6401], ["Sc", 0.1532, 0.4906, 0.9416], ["O", 0.1508, 0.1629, 0.9111], ["B", 0.0332, 0.4474, 0.7512], ["Sc", 0.8978, 0.889, 0.7484], ["Sc", 0.8246, 0.328, 0.9331], ["Sc", 0.3531, 0.5076, 0.6588], ["O", 0.5615, 0.8515, 0.7416], ["O", 0.6277, 0.5768, 0.8362], ["O", 0.163, 0.6447, 0.9147], ["Sc", 0.5132, 0.8309, 0.66], ["O", 0.8023, 0.6454, 0.6401], ["O", 0.6596, 0.1611, 0.9156], ["Sc", 0.6873, 0.9661, 0.7768], ["O", 0.4914, 0.3323, 0.9149], ["O", 0.9987, 0.0038, 0.643], ["Sc", 0.4889, 0.6636, 0.9368], ["Sc", 0.1596, 0.9925, 0.9329], ["B", 0.266, 0.1094, 0.8313], ["Sc", 0.3339, 0.9839, 0.6629], ["O", 0.902, 0.0181, 0.8438], ["O", 0.0604, 0.3415, 0.7401], ["Sc", 0.9989, 0.6745, 0.6585], ["O", 0.6915, 0.8606, 0.6405], ["O", 0.2877, 0.2199, 0.8488], ["Sc", 0.9928, 0.6599, 0.9326], ["O", 0.581, 0.0695, 0.7655], ["O", 0.4493, 0.4282, 0.7951], ["O", 0.845, 0.1887, 0.6391], ["O", 0.8249, 0.496, 0.9157], ["O", 0.3111, 0.8646, 0.7378], ["Sc", 0.0065, 0.6377, 0.777], ["Sc", 0.2256, 0.5386, 0.8789], ["Sc", 0.0965, 0.1731, 0.7622], ["O", 0.3873, 0.8603, 0.6871], ["O", 0.9302, 0.4237, 0.7692], ["O", 0.9892, 0.4989, 0.9615], ["Sc", 0.8746, 0.1797, 0.7169]]}, "definitions": "The barrier for holes is the channel's valence edge less the insulator's, and that for electrons is the insulator's conduction edge less the channel's. By our own rule, the glass's valence edge passes over one filled level for every 20 anions, which in oxides usually puts it 0.2 to 0.7 eV under the highest, and with nitrogen can put it further. Its conduction edge passes over up to as many empty levels that are spread over fewer than ten atoms.", "run_times": ["r²SCAN and HSE06 on the channel's crystal (4 atoms): 11 s on 16 vCPUs (Intel Xeon).", "melt, quench and vibrations of the glass with PET-MAD, 6 runs (105 atoms): 1,580 to 1,895 s each on 4 vCPUs (AMD EPYC).", "r²SCAN relaxation of the glass in the DFT code, 6 runs (105 atoms): 182 to 604 s each on 16 vCPUs (AMD EPYC, Intel Xeon).", "levels of the glass in the DFT code, once with HSE06 and twice with dielectric-dependent PBE0, 6 runs (105 atoms): 257 to 541 s each on 16 vCPUs (AMD EPYC, Intel Xeon).", "melt and quench of the insulator on the channel with PET-MAD, 10 runs (292 atoms): 685 to 6,775 s each on 16 vCPUs (AMD EPYC, Intel Xeon).", "r²SCAN relaxation of the stack in the DFT code, 10 runs (382 atoms): 369 to 1,511 s each on 16 vCPUs (AMD EPYC, Intel Xeon)."]}